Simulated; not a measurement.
{"formula": "V2MoGe", "space_group": "P4_2/mmc", "property": "orbital make-up of the electronic states", "method": {"name": "r²SCAN, with Löwdin's projections of the states", "program": "our DFT code", "known_error": "In our tests on 61 crystals, our DFT code and VASP agreed within 0.05 eV on a centre and 1 point on a share nine times in ten, but another choice of orbitals often changes a share by 10 to 60% of itself, and typically moves a centre by 0.1 eV, or by 0.3 for an early metal's d and 0.7 for a metal's p."}, "notes": ["Our DFT code projects the states on free atoms' orbitals, made orthogonal by Löwdin's method, and our own script averages over energy, so counts and shares are approximate.", "A shell's centre is the mean energy of the middle 80% of its filled states, over all its element's atoms, and its marks are the means around their 10% and 90% points. Its count includes its share of the bonds, so a formally empty shell has one too.", "Energies are from the Fermi level, and states are counted down to −17 eV. A shell may have gaps between its marks, so its centre is a mean and needn't be a level. Weight in a distant band can pull a mark far out, and the centre too.", "Densities of states are of both spins, and are converged to about 5%, except beside narrow peaks and in dips. Those at the Fermi level are averaged over about 0.1 eV, so beside a steep edge they take in its tail.", "The rest of the states lies in shells that aren't named, such as most elements' outer s, or in no orbital, as between the atoms. Most metals' empty p shells aren't projected on, so their neighbours' counts and shares take in part of that weight."], "structure": {"cell": {"a": 4.765, "c": 4.893}, "sites": [["V", "4j", 0.2497, 0, 0], ["Mo", "2f", 0.5, 0.5, 0.25], ["Ge", "2c", 0, 0.5, 0]], "relaxed_in": "r²SCAN", "starting_structure": "a calculated one from the Open Quantum Materials Database"}, "values": {"filled_shells": {"V 3d": {"electrons_per_atom": 4.0, "centre_eV": -1.48, "lower_mark_eV": -3.7, "upper_mark_eV": -0.3}, "Mo 4d": {"electrons_per_atom": 5.4, "centre_eV": -2.54, "lower_mark_eV": -5.1, "upper_mark_eV": -0.5}, "Ge 4s": {"electrons_per_atom": 1.3, "centre_eV": -9.7, "lower_mark_eV": -10.3, "upper_mark_eV": -6.6}, "Ge 4p": {"electrons_per_atom": 3.1, "centre_eV": -3.73, "lower_mark_eV": -5.4, "upper_mark_eV": -1.3}}, "states_at_the_fermi_level_per_eV_per_atom": 0.39, "mean_states_per_eV_per_atom_in_ranges_from_the_fermi_level": {"−1.5 to 0 eV": 1.1, "−0.3 to 0 eV": 0.85, "0 to 0.3 eV": 0.29, "0 to 1.5 eV": 0.54}, "shares_at_the_fermi_level_percent": {"V 3d": 72, "Mo 4d": 18, "Ge 4p": 4, "the rest": 6}, "states_at_the_fermi_level_per_eV_per_atom_of_its_element": {"V 3d": 0.55, "Mo 4d": 0.27, "Ge 4s": 0.006, "Ge 4p": 0.067}}, "ground_state": {"method": "r²SCAN", "program": "our DFT code", "energy_above_hull_meV_per_atom": 20, "magnetic_order": "none"}, "notes_on_the_results": {"notes": ["Within 1.5 eV of the Fermi level the density of states, per eV and atom and averaged over about 0.1 eV, is highest (1.65) at −0.40 eV. It stays above half of that from −1.03 to −0.12 eV. Within 1.5 eV of the Fermi level it is lowest (0.27) at +0.10 eV."]}, "run_times": {"this_property": ["Our DFT code, r²SCAN single point with density of states (8 atoms, 448 k-points, 14×14×14 k-mesh for the density of states): 8 s on 16 vCPUs (AMD EPYC)."]}}